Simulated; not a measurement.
{"formula": "ZrBr", "space_group": "R-3m", "property": "phonon-limited electrical resistivity", "method": {"name": "An attempt at harmonic phonons and their coupling to the electrons by linear response in r²SCAN, without spin–orbit coupling, and then at the Boltzmann equation, whose result our own script scales to the converged plasma energy", "program": "dft"}, "notes": ["The DFT code relaxed the crystal again in r²SCAN, where its volume is 4.1% larger and its cell's proportions change by 2%. Linear response gave its harmonic phonons and their coupling to the electrons, on a mesh that stands for a supercell 13 Å wide. The electrons' smearing of 0.4 eV, with which the phonons were calculated, can hide a weak charge-density wave. For the sums over the Fermi surface, the phonons and their coupling were interpolated onto a much denser mesh.", "The second relaxation and the linear response have no dispersion forces."], "caution": "Some of these results are doubtful; see the notes after them.", "values": {"resistivity_300K_microohm_cm": null}, "structure": {"cell": {"a": 3.516, "c": 28.12}, "sites": [["Zr", "6c", 0, 0, 0.2082], ["Br", "6c", 0, 0, 0.3915]], "relaxed_in": "r²SCAN+rVV10", "starting_structure": "a calculated one from the Materials Project"}, "ground_state": {"method": "r²SCAN+rVV10", "program": "dft", "energy_above_hull_meV_per_atom": 0, "magnetic_order": "none"}, "notes_on_the_results": {"notes": ["No value is given. It is a semimetal or a poor metal, with a plasma energy of 0.3 eV in r²SCAN, whose few carriers depend too much on the functional and the mesh.", "Along one direction its plasma energy is only 0.04 eV, so it hardly conducts that way, and the Boltzmann equation is unsure there. Its Fermi surface has features that are too fine for the mesh. The run's numbers follow all the same. They may be far off.", "By the Boltzmann equation, phonons give a perfect crystal 132 μΩ cm at 300 K, as the inverse of its mean conductivity. It is 87.8 in the plane of a and b, and 91938 along c.", "Carriers, in r²SCAN: a plasma energy of 0.30 eV, 0.15 states per eV per atom at the Fermi level, and a root mean square speed of 0.08 × 10⁶ m/s. The plasma energy is a root mean square over directions. It is 0.363 in the plane of a and b, and 0.0397 along c.", "Scattering: λ = 0.63, and λ_tr = 0.46 with each collision counted by how much it turns the current. Half of λ_tr comes from phonons under 1.5 meV. Phonons this soft may be real, or too soft. In our test, r²SCAN gave Cd such phonons, and two to three times its measured resistivity. The lifetime, by Drude's formula, is 419 fs.", "In μΩ cm, the resistivity is 1207 λ_tr over the square of the plasma energy in eV, times 0.98 for how fully 300 K excites the phonons, and times 0.02 for the rest: the current favours the states that scatter least, and the bands change within kT of the Fermi level. With only the temperature and the phonons' excitation changed, as in Ziman's formula, it rises by 0.346% per K at 300 K, and falls to 29.0 μΩ cm at 77 K, where that formula errs high. Half of the resistivity at 77 K comes from phonons under 1.4 meV.", "The mean free path, weighted by the current, is 6.69 nm. A square wire 8 nm wide along a, the best of three directions at right angles, would have 136 μΩ cm, if its walls scatter every electron diffusely. Wires in other directions may differ: in our two tests on cubic metals, they gave up to 7% more in NiAl, and about twice as much in ReO₃.", "By Drude's formula, the resistivity is scaled from the plasma energy on the Fermi surface's mesh to the converged one. The mean free path isn't scaled, and its change with the mesh isn't given. With an eighth of the points on the mesh for the Fermi surface, the resistivity comes out within 1%, and changes by up to 11% along single directions, and the wire's differs by 1%. The density of states on the mesh for the Fermi surface is 90% above the converged one, so λ is probably about as much too high. The figure that is given for the states at the Fermi level is the converged one, and not the mesh's. The phonons' own mesh wasn't refined. At q = (0, 0, 1.5) and q = (0.5, 0, 0.5) in the reciprocal axes of the cell that is given, where a distortion would double the primitive cell, the phonons are merely interpolated, so an instability there could be missed.", "The remaining notes are on the crystal's structure and ground state.", "The crystal's relaxation began in space group C2/m with 4 atoms in the primitive cell, and ended within 0.03 Å of the higher symmetry of space group R-3m.", "The ground state's bands, in r²SCAN+rVV10, touch or overlap only slightly, and that functional can close a real gap."], "on_the_method": {"known_error": "In our tests it gave 0.35 to 1.6 times the measured resistivities of 37 compounds, and typically 0.85 times. Those runs had passed the checks that this one failed."}}, "run_times": {"this_property": ["r²SCAN single point (4 atoms, 100 k-points): 5 s on 4 vCPUs (Intel Xeon).", "r²SCAN relaxation (4 atoms, 432 k-points, 7 steps): 17 s on 4 vCPUs (Intel Xeon).", "r²SCAN relaxation (4 atoms, 2,700 k-points, 2 steps): 8 s on 16 vCPUs (Intel Xeon).", "r²SCAN DFPT electron–phonon coupling with its ground state, Boltzmann resistivity and Eliashberg equations (4 atoms, 432 k-points, 16-point q-mesh, 8,192-point fine k- and q-mesh): 49 min on 16 vCPUs (Intel Xeon).", "Together these used 13 vCPU-hours."]}}